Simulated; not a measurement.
{"formula": "Ti3Zn", "space_group": "Pmmn", "property": "electric field gradients and quadrupole couplings", "method": {"name": "r²SCAN", "program": "dft", "known_error": "In our tests on 74 crystals, none a known magnet or with a U, 83 quadrupole couplings lay typically 10% from the measured ones, but small ones can be far off, and in four salts with nearly degenerate d orbitals Fe's Mössbauer splittings were mostly 1.6 to 3 times too large."}, "notes": ["The gradients are for atoms at rest. Vzz is the tensor's principal value of largest size. A coupling is the size of eQVzz/h, for the isotope's tabulated quadrupole moment Q (Stone, IAEA, INDC(NDS)-0833, 2021). A site's number counts its element's sites in the structure's order.", "The gradients are those of the magnetic state, whose order, uneven filling of the orbitals or slight distortion can give a site a gradient or an asymmetry that the structure's symmetry forbids. Where it makes a site's atoms differ, the largest is given. An NQR line leaves out the hyperfine field of that order, which would split it."], "caution": "Some of these results are doubtful; see the notes after them.", "values": {"sites": {"Ti1": {"Vzz_1e21_V_per_m2": -1.59, "asymmetry": 0.84, "isotope": "49Ti", "quadrupole_coupling_size_MHz": 9.48, "highest_NQR_line_MHz": 1.88}, "Ti2": {"Vzz_1e21_V_per_m2": 0.81, "asymmetry": 0.43, "isotope": "49Ti", "quadrupole_coupling_size_MHz": 4.84, "highest_NQR_line_MHz": 1.02}, "Zn": {"Vzz_1e21_V_per_m2": 1.06, "asymmetry": 0.74, "Vzz_axis": "along c", "isotope": "67Zn", "quadrupole_coupling_size_MHz": 3.13, "highest_NQR_line_MHz": 0.863}}}, "structure": {"origin_choice": 2, "cell": {"a": 4.67, "b": 5.528, "c": 5.022}, "sites": [["Ti", "2a", 0.25, 0.25, 0.1364], ["Ti", "4e", 0.25, 0.0029, 0.6517], ["Zn", "2b", 0.25, 0.75, 0.1617]], "relaxed_in": "r²SCAN", "starting_structure": "a calculated one from the Open Quantum Materials Database"}, "ground_state": {"method": "r²SCAN", "program": "dft", "energy_above_hull_meV_per_atom": 34, "magnetic_order": "antiferromagnetic"}, "notes_on_the_results": {"notes": ["At Ti1 and Ti2, a coarser mesh of k-points may change the gradient by up to a quarter, or by 0.04 × 10²¹ V/m² where it is small.", "Where the asymmetry is near 1, Vzz's sign and axis say little.", "The remaining notes are on the crystal's structure and ground state.", "Another structure of this formula, one built by analogy with a form of Ti₃Hg, in space group Pm-3n, lies 24 meV per atom below the crystal.", "DFT often gives a metal weak moments that the real one lacks, so this one's may not be real."]}, "run_times": {"this_property": ["r²SCAN single point with electric field gradients, 2 runs (8 atoms, spin-polarised): 2.1 min (1,440 k-points) and 4.6 min (2,880 k-points) on 16 vCPUs (Intel Xeon)."]}}